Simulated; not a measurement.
{"formula": "SrPdWO6", "space_group": "P312", "property": "Pockels effect", "method": {"name": "r²SCAN perturbation theory for χ⁽²⁾, the Raman tensors, the Born charges and the vibrations at Γ, in a clamped cell at 0 K and at low optical frequency", "program": "The DFT code, with our own scripts for combining those by Veithen, Gonze and Ghosez's formula", "known_error": "In our tests on ten bulk crystals with gaps over 1.5 eV in r²SCAN, a main entry was typically 16% from the measured one and 0.6 to 1.3 times it, but three or four times off against films of AlN and GaN, and other entries were rougher."}, "notes": ["r is in Voigt's notation, with x along a and z along c. Symmetry gives the entries that aren't listed, and all change sign in the inverted crystal.", "Each largest value is over all polarisations of the light and directions of the field. The field's sense, which isn't given, is the one that makes r positive, and its parts' signs follow that.", "A field E changes the refractive index n by −n³rE/2.", "A direction in square brackets is a lattice vector's.", "The values leave out spin–orbit coupling.", "The remaining notes are on the crystal's structure and ground state.", "In our tests on compounds of Rh, Ir, Pd, Pt or Au with oxygen or a halogen, the gap in r²SCAN was typically 30 to 50% narrower than HSE06's, which may itself be too wide."], "values": {"largest_r_pm_per_V": 1.02, "largest_n3r_pm_per_V": 14.6, "largest_n3r_over_the_permittivity_along_the_field_pm_per_V": 0.88, "of_the_largest_r": {"light_polarised": "at θ = 72° from z and φ = 60° from x", "field": "along [1 −1 0]", "electrons_part_pm_per_V": -0.53, "ions_part_pm_per_V": 1.55, "clamped_permittivity_along_the_field": 16.6, "vibrations_that_give_most": [{"frequency_cm-1": 480, "part_pm_per_V": 0.77, "kinetic_energy": "79% on O and 19% on Pd"}, {"frequency_cm-1": 253, "part_pm_per_V": -0.48, "kinetic_energy": "50% on O, 34% on W and 16% on Pd"}, {"frequency_cm-1": 611, "part_pm_per_V": 0.37, "kinetic_energy": "94% on O"}]}, "of_the_largest_n3r": {"light_polarised": "at θ = 82° from z and φ = 60° from x", "field": "along [1 −1 0]", "refractive_index": 2.449, "r_pm_per_V": 0.99, "electrons_part_pm_per_V": -0.57, "ions_part_pm_per_V": 1.57, "vibrations_that_give_most": [{"frequency_cm-1": 480, "part_pm_per_V": 0.69, "kinetic_energy": "79% on O and 19% on Pd"}, {"frequency_cm-1": 253, "part_pm_per_V": -0.52, "kinetic_energy": "50% on O, 34% on W and 16% on Pd"}]}, "r_pm_per_V": {"r22": 0.92, "r41": -0.33}, "electrons_parts_pm_per_V": {"r22": -0.59, "r41": 0.0}, "ions_parts_pm_per_V": {"r22": 1.5, "r41": -0.33}, "refractive_indices_for_light_polarised": {"across c": 2.472, "along c": 1.815}}, "structure": {"cell": {"a": 5.215, "c": 5.342}, "sites": [["Sr", "1a", 0, 0, 0], ["Pd", "1d", "1/3", "2/3", 0.5], ["W", "1f", "2/3", "1/3", 0.5], ["O", "6l", 0.3824, 0.0112, 0.702]], "relaxed_in": "r²SCAN", "starting_structure": "a calculated one from the Alexandria database"}, "ground_state": {"method": "r²SCAN", "program": "dft", "energy_above_hull_meV_per_atom": 86, "magnetic_order": "none"}, "notes_on_the_results": {"notes": ["The electrons' response keeps r²SCAN's own gap, which is about 2.0 eV on its k-mesh, though a mesh can miss the band edges. The cell is clamped, as above its acoustic resonances, so the part that a piezoelectric strain adds is left out.", "The ratio of n³r to the clamped permittivity along the field is largest for about the same light and field as n³r. That permittivity is 16.6."]}, "run_times": {"this_property": ["r²SCAN DFPT Raman tensors and χ⁽²⁾ with their ground state (9 atoms, 5×5×5 k-mesh, further k-points of its own for the field's response): 47 s on 16 vCPUs (Intel Xeon).", "r²SCAN DFPT Γ-point phonons, permittivity and Born charges with their ground state (9 atoms, 5×5×5 k-mesh, further k-points of its own for the field's response): 22 s on 16 vCPUs (Intel Xeon).", "Together these used 18 vCPU-minutes."]}}